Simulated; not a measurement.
{"formula": "B2O3", "space_group": "Cmc2_1", "property": "point defect", "of": {"defect": "interstitial Cu"}, "method": {"name": "r²SCAN supercell at one k-point, searched from several starting structures in PBEsol, relaxed in VASP, given its energies by single points in our DFT code, corrected for its size, and set against HSE06's band edges", "program": "VASP 6.6.1 for the supercells' structures, with our DFT code for their energies, our DFT code for the band edges and the permittivity, our DFT code for the search for higher spins, and pydefect 0.10.1 for the correction", "known_error": "Twenty-nine levels of Ti to Cu, nearly all in tetrahedral semiconductors, were 0.2 eV from measured ones on average, but both in gaps of over 3.5 eV were 0.8 too high; formation energies were 0.5 eV off for Schottky and Frenkel pairs, nearly all in halides, and a like calculation of neutral oxygen vacancies was 0.8 eV off. All those tests but the oxygen vacancies' had VASP's energies for the supercells, and not our DFT code's. For those energies the cells weren't relaxed again in our DFT code, which would usually change the energies only slightly. A capture's relaxation and emission peak are more sensitive to that."}, "notes": ["Charges from +3 to −3 were calculated, in a supercell of 120 atoms whose images lie 10.0 Å apart. There, at one mean-value k-point, away from Γ, VASP relaxed 20 defect structures with PBEsol, and then, with r²SCAN, the best at each charge that the defect held. A relaxation stops, often at its first step in the second functional, once it is predicted to gain under 4 meV more in the first or 8 meV in the second, and that gain is counted. One that runs out of steps may have up to 50 meV left. The size correction (after Kumagai and Oba) uses a static permittivity of 6.1 to 6.3 by axis.", "Where Cu has a partly filled d or f shell, its levels are less sure, since r²SCAN misplaces such a shell.", "A charge more negative than −1 would be unusual for this defect, and isn't counted. Its last electrons may be trapped on the host's atoms beside it. Whether a charge more negative than −1 is stable isn't known, since that turns on an energy that this method can't give.", "The remaining notes are on the crystal's structure and ground state.", "The measured crystal that matches it was made under high pressure, and may be only metastable at normal pressure.", "A real form can lie above another if it is made at high pressure or temperature. DFT can also misrank two forms, as r²SCAN puts rutile above anatase, and hcp Co above bcc.", "The gap in r²SCAN is typically 20 to 30% too narrow, by our tests."], "caution": "Some of these results are doubtful; see the notes after them.", "values": {"host_band_gap_eV": 10.64, "stable_charges": [2, 1, -1], "further_charges_may_be_stable": true, "transition_levels": [{"charges": "+2/+1", "above_valence_band_eV": 2.25, "below_conduction_band_eV": 8.39}, {"charges": "+1/-1", "above_valence_band_eV": 6.76, "below_conduction_band_eV": 3.88}], "formation_energy_with_fermi_level_at_valence_band_top_eV": {"+2": -3.02, "+1": -0.77, "-1": 12.76}, "formation_energy_with_fermi_level_in_mid_gap_eV": 4.55, "growth_for_these_energies": {"favours_the_defect": "most", "chemical_potentials_from_elements_at_0_K_eV": {"Cu": 0.0}, "in_equilibrium_with": ["elemental Cu"]}, "unpaired_electrons": {"+2": 1, "+1": 0, "-1": 0}, "capture_of_a_carrier": {"charge_before": 2, "captures": "electron", "zero_phonon_line_eV": 8.39, "relaxation_energy_eV": 1.26, "mean_phonon_energy_meV": null, "huang_rhys_factor": null, "classical_barrier_to_nonradiative_capture_eV": null, "emission_peak_if_radiative_eV": 7.13, "emission_width_at_300_K_eV": 0.87}}, "structure": {"cell": {"a": 7.809, "b": 4.617, "c": 4.132}, "sites": [["B", "8b", 0.1651, 0.1591, 0], ["O", "4a", 0, 0.2453, 0.9325], ["O", "8b", 0.2091, 0.1304, 0.3505]], "relaxed_in": "r²SCAN", "starting_structure": "a measured one from the Crystallography Open Database"}, "ground_state": {"method": "r²SCAN", "program": "our DFT code", "energy_above_hull_meV_per_atom": 11, "magnetic_order": "none"}, "notes_on_the_results": {"notes": ["Aligned by the mean electrostatic potential, HSE06's valence-band top lies 0.94 eV below r²SCAN's, and its conduction-band bottom 0.34 eV above r²SCAN's, whose gap is 9.35 eV with the supercell's settings. Unless it is said below, a deep level stays put while those edges move, so its depth changes by that edge's shift.", "The formation energies and levels are from single points in our DFT code with r²SCAN, at the same k-point, on the structures that VASP relaxed: the perfect cell's and the defect's at charges of +3, +2, +1, 0, −1, −2 and −3. The elements' energies are our DFT code's too, as the chemical potentials are. The structures, the spins, the orbitals that decide which states count and the relaxation that follows a capture are VASP's. So are r²SCAN's own gap and band edges above, and the energy by which the perfect crystal traps a carrier, which therefore compares only roughly with the energies here.", "The level (+1/−1) takes more than one electron at once (negative U), and there the charge 0 lies 1.76 eV higher.", "At a charge of +1, it has 4 O at 1.90 to 2.14 Å. At a charge of +2, with one unpaired electron and 69% of the atoms' spin on one Cu, it has 5 O at 1.90 to 2.04 Å. At a charge of −1, it has 4 O at 1.91 to 2.28 Å and 2 B at 2.14 Å. At a charge of −3, it has 3 B at 1.85 to 2.02 Å and 2 O at 2.19 to 2.24 Å, and 2 B atoms have moved 0.7 to 0.8 Å towards it.", "Where a closed shell's last filled and first empty orbitals lay close in energy and were at least partly localised, our DFT code relaxed it in r²SCAN both without spin and as a triplet. For the charge of +3, where they lay 0.15 eV apart, the triplet puts a hole into the valence band, and so isn't counted as a state of the defect; its total energy is 0.24 eV lower than the closed shell's. With the true, wider gap the defect might hold such a triplet, so the spin at +3 is unsure in r²SCAN. No state with opposed spins and no net moment was sought.", "For the charge of +3 the higher spin is passed over only for how its spread carriers are counted. With the true, wider gap the defect might hold them otherwise than in r²SCAN, and that spin might then be the lower. So the energy at a charge of +3 turns on that, and isn't settled.", "At a charge of +2 the defect can capture an electron from the conduction-band bottom, which frees 8.39 eV. The atoms then move, and give 1.26 eV to phonons, so the emission peaks at 7.13 eV. Of that relaxation, 0.37 eV is the correction for the cell's size, mostly for the ions' polarisation beyond it. The motion and its forces are only those within the cell. By the forces that set off that motion, the phonons' mean energy is 106 meV, and so the Huang–Rhys factor is 12. That makes the band 0.86 eV wide at half its height in the cold, and 0.87 eV at 300 K. The two states' parabolas cross 10.1 eV up, which is the classical barrier to capture without light. Any error in HSE06's gap passes into these energies. The atoms' path between the two charges isn't known, so the phonons' energy, the Huang–Rhys factor and the barrier can't be trusted. This isn't the light of a transition within Cu's own d or f shells, which wasn't calculated. The electron is taken from its band's edge, though by this method it first traps itself in this crystal, by 2.28 eV, which would lower the zero-phonon line by as much. In our tests in GaN, this method's emission peaks were 0.15 to 0.9 eV too low.", "This method gives each carrier all of its band edge's move from r²SCAN to HSE06, or none of it, though a carrier may really take a part. Carriers that several atoms near the defect share are given none, which may leave the calculated state too low at a charge of +3. So the energy at a charge of +3 turns on that, and isn't settled.", "These numbers aren't settled, and are only for information. With the Fermi level at the valence-band top, the formation energy came out at −2.48 eV at a charge of +3, 21.26 eV at −2 and 28.62 eV at −3. Counted from the valence-band top, the runs put the level (−1/−3) at 7.93 eV.", "With the Fermi level at the valence-band top, the formation energy is 7.76 eV at a charge of 0. By these runs that charge is never stable.", "With the Fermi level less than 1.51 eV above the valence-band top its energy is below zero, so it would form until it had pushed the Fermi level back.", "The size correction reaches 1.6 eV, so the energy at a charge of +2 is less sure. Each charge's spin was chosen at a k-point that splits degenerate levels, and in PBEsol unless another came close there or a triplet was run as above, so a higher one may be the true one. Only its likeliest places were calculated, so a lower one may have been missed. Only the nearest neighbours are listed, so longer bonds may be left out. HSE06 often makes so wide a gap too narrow, by a few tenths of an eV or, in the widest, by over 2 eV, so levels may lie further from one edge or both than is given, and one just inside the true gap may be missed. The edges' error also passes into the formation energies of charged states, and of those with a shallow or localised carrier.", "The remaining notes are on the crystal's structure and ground state.", "The crystal lies 11 meV per atom above another structure of this formula, a measured one (COD 1510796) in space group P3_121."]}, "run_times": {"this_property": ["Our DFT code, r²SCAN single point (10 atoms, 120 k-points): 6 s on 4 vCPUs (AMD EPYC).", "Our DFT code, HSE06 single point with band energies (10 atoms, 64 k-points, bands at 4 k-points): 16 s on 16 vCPUs (AMD EPYC).", "Our DFT code, r²SCAN single point with band energies (10 atoms, 7×7×7 k-mesh, bands at 4 k-points): 8 s on 4 vCPUs (AMD EPYC).", "Our DFT code, r²SCAN DFPT Γ-point phonons, permittivity and Born charges with their ground state (10 atoms, 120 k-points, further k-points of its own for the field's response): 11 s on 16 vCPUs (AMD EPYC).", "pydefect, finite-size charge corrections, 28 runs: 2 to 5 s each on 4 vCPUs, summing to 85 s.", "Our DFT code, r²SCAN relaxation of a supercell's atoms, to compare its spins, 2 runs (121 atoms, 1 k-point): 1.8 min (2 steps) and 6.3 min (spin-polarised, 4 steps) on 4 vCPUs (Intel Xeon).", "Our DFT code, r²SCAN single point, 8 runs (1 k-point): from 23 s (121 atoms, charged cell) to 1.7 min (120 atoms) on 4 vCPUs (Intel Xeon), summing to 6.5 min.", "Its runs, timed or not, include those on the perfect crystal, and any on an element, but not those behind its hull of competing phases."]}}